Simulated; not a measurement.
{"material": "amorphous SiO₂/largely crystalline HfO₂ with an oxide layer of 50% Mg and 50% Sc, at 10.9×10¹⁴ cations/cm²", "family": "thinner and thicker dipole layers between amorphous silica and largely crystalline hafnia", "design": {"dopant": "Sc", "codopant": "Mg", "share": 50, "cations": 12}, "added_cations_1e14_per_cm2": {"Mg": 5.44, "Sc": 5.44}, "method": "Learned potentials made this structure. NEP89 quenched the two films, and PET-MAD relaxed them, and then, with every mass set to 25 u, melted the middle of the stack at 5000 K, held it at 3200 K for 4.5 ps, cooled it to 1400 K in 9 ps and then to 100 K, and relaxed it. r²SCAN at 500 eV (PAW, Γ point, dipole correction) then relaxed it for up to 12 steps, towards 0.12 eV/Å. Atoms tagged 0 stayed where the potentials put them, and those tagged 2 moved as one body. The undoped stacks' and crystalline oxides' values were calculated beforehand in the DFT code, with the same PAW files. A threshold shift is the vacuum step of a blank, which is the same stack with a layer of HfO₂, less this stack's. The blank's layer has as many cations as this one. What HSE06 adds to the blank is taken from a blank with eight. No cell was tested for whether bonds still join the silica to the hafnia.", "check_against_measurements": "At this dose the method failed its check. With La, Al and Y, mean shifts from the blank were 0.37 V off, where predicting no shift gives 0.29, though the three came out in the measured order. From the stack with no layer, which wasn't the check's zero, they were 0.20 V off. The measured values were interpolated or scaled from other doses, and the other elements and quantities are unchecked at this one. Measured with Mg alone, in other stacks: −0.2 V (Ritzenthaler et al., ICICDT 2015) and −0.5 V (Sato et al., VLSI Symposium 2008), both at unknown doses. Measured with Sc alone, in other stacks: −0.05 V for a whole film of its oxide, with fixed charge taken out (Adachi et al., ECS Transactions 11(4), 157, 2007).", "limits": "There is no silicon channel, gate metal or fixed charge, and the layer was put at the interface by hand. The potentials have no explicit long-range electrostatics. PET-MAD's energies favour large dipoles more than r²SCAN's do, so it probably exaggerates differences between layers. The slab's free faces can set its gap. The melt's height is fixed by an assumed volume for each oxide, which the added thickness mostly repeats.", "note": "This is one small glass. Its step scatters from glass to glass by 0.6 to 1.2 V, depending on the layer, so only the mean of many is a prediction. A state's shares are as the DFT code divides it among the atoms, and another division would give other shares.", "zero_of_the_shifts": "The blank only adds HfO₂ to HfO₂, which should shift nothing, yet its vacuum step lies 0.41 ± 0.05 V from that of the stack with no layer, for an unknown cause. So the zero of these shifts is unsure by about that much, and those from the blank were mostly more negative than the measured ones.", "threshold_shift_of_all_cells_V": {"mean": -0.558, "standard_error": 0.078, "cells": 127, "mean_from_the_stack_with_no_layer": -0.146}, "r2SCAN": {"vacuum_step_hafnia_less_silica_eV": -1.386, "slab_gap_eV": 4.07, "highest_filled_state_shares": {"Si": 0.04, "O": 0.95, "Hf": 0.0, "Sc": 0.0, "Mg": 0.01}, "lowest_empty_state_shares": {"Si": 0.03, "O": 0.44, "Hf": 0.29, "Sc": 0.21, "Mg": 0.03}, "threshold_shift_V": 0.022, "largest_force_left_eV_per_angstrom": 0.257, "dopants": {"Mg": {"effective_coordination_number": 4.57, "oxygen_bond_angstrom": 2.031, "share_of_its_oxygens_on_Si": 0.41, "share_of_its_oxygens_on_Hf": 0.67}, "Sc": {"effective_coordination_number": 5.02, "oxygen_bond_angstrom": 2.074, "share_of_its_oxygens_on_Si": 0.33, "share_of_its_oxygens_on_Hf": 0.67}}, "Si_O_Si_bridges": 41, "oxygens_on_one_Si": 15, "O_O_bonds": 0}, "structure_from_the_learned_potentials": {"cell_angstrom": [10.5, 10.5, 29.0], "elements": "Si O O O O Si Si O O O Si O Si O O Si Si O Si Si O O O O O O O Si O O Si O O O O O O O Si O Si Si O O Si O Si O O O O Si O O O O Si O O O Si O O Si O O Si O O Si Si Si O O O O Hf O O Hf Hf O O O O O Hf O O O O O Hf O O O Hf O O O O O O Hf O O Hf Hf Hf O O O O O Hf O O Hf Hf Hf O O Hf O O Hf O O O O Hf Hf O O Hf O Hf O Hf Hf O Hf Hf O Sc O O Mg Sc O O O O Sc Mg O O O O O O Sc Mg O Sc Mg O Mg O Mg Sc", "tags": "111110100100100011010101010011010011110010011010100100100001111001011011112111211211121112121122212211112122121221111112222221212122112222122222111111111111111111111111111", "positions_angstrom": [[9.99, 5.918, 16.404], [5.464, 8.553, 9.714], [10.016, 9.507, 11.467], [8.41, 9.919, 14.664], [9.258, 5.639, 14.977], [1.683, 9.349, 5.795], [9.084, 7.081, 9.415], [3.358, 4.165, 8.391], [4.925, 0.256, 5.553], [8.265, 8.36, 9.804], [9.61, 0.079, 5.979], [5.833, 0.377, 8.019], [2.888, 1.875, 11.445], [0.012, 7.313, 8.671], [5.95, 8.423, 5.223], [5.747, 9.278, 8.289], [7.828, 2.478, 9.896], [2.623, 3.462, 11.976], [7.364, 8.308, 6.067], [6.314, 4.552, 11.558], [2.105, 6.207, 7.638], [0.191, 4.448, 12.384], [8.967, 1.576, 5.801], [7.862, 4.945, 12.212], [4.511, 8.769, 7.344], [2.031, 8.896, 11.629], [7.072, 8.589, 7.651], [4.584, 9.181, 5.75], [9.134, 3.194, 10.655], [1.418, 1.065, 11.618], [1.116, 0.447, 8.1], [3.868, 1.106, 12.431], [8.209, 4.13, 6.492], [3.106, 8.949, 5.072], [0.29, 7.622, 13.054], [2.285, 6.163, 12.402], [7.586, 1.064, 10.535], [5.616, 10.136, 14.561], [8.014, 2.541, 6.723], [8.266, 6.064, 8.392], [6.942, 9.33, 15.07], [0.682, 6.831, 7.267], [0.907, 7.991, 6.188], [8.906, 3.074, 13.498], [4.824, 7.322, 10.654], [1.533, 2.036, 8.085], [9.16, 3.887, 12.104], [8.243, 2.182, 8.295], [1.586, 5.024, 10.103], [2.145, 10.183, 7.107], [6.48, 2.259, 6.316], [1.046, 10.065, 11.124], [10.131, 0.107, 7.537], [10.202, 5.732, 6.611], [5.618, 3.847, 12.868], [7.892, 6.78, 5.898], [8.597, 5.654, 6.842], [3.987, 2.076, 7.125], [8.492, 9.428, 5.66], [9.667, 6.672, 10.917], [1.68, 4.807, 11.709], [3.681, 6.548, 9.719], [6.622, 3.554, 10.287], [5.31, 1.259, 6.757], [0.48, 10.253, 5.101], [3.334, 1.982, 9.858], [3.064, 2.584, 8.323], [1.079, 10.213, 9.522], [4.456, 8.046, 12.024], [2.675, 5.5, 8.958], [1.9, 7.727, 12.805], [9.567, 7.91, 12.015], [0.148, 0.203, 20.268], [3.832, 5.383, 20.239], [2.001, 9.301, 22.114], [7.372, 5.326, 20.093], [8.876, 0.79, 16.048], [0.68, 9.976, 16.352], [9.0, 9.301, 22.113], [5.324, 0.83, 16.484], [1.924, 1.161, 16.567], [3.751, 8.975, 23.927], [3.691, 0.204, 20.341], [6.563, 5.115, 15.161], [0.316, 2.772, 20.075], [1.997, 1.329, 21.913], [2.262, 6.697, 19.709], [1.778, 8.206, 18.385], [0.238, 5.749, 20.106], [5.5, 4.05, 22.113], [7.167, 7.879, 20.182], [9.001, 4.053, 22.116], [5.553, 6.671, 19.736], [5.36, 10.417, 18.374], [3.75, 1.282, 23.867], [0.249, 6.534, 23.878], [3.752, 10.414, 22.396], [7.183, 1.889, 15.716], [7.251, 6.533, 23.872], [2.002, 4.053, 22.111], [9.014, 3.138, 18.328], [7.291, 0.104, 20.209], [0.09, 1.887, 15.626], [5.404, 1.406, 19.8], [0.253, 3.723, 23.926], [4.091, 4.537, 16.126], [5.5, 7.829, 23.503], [0.249, 10.416, 22.397], [5.423, 6.28, 16.41], [7.249, 3.723, 23.928], [2.183, 5.314, 18.257], [0.25, 8.977, 23.926], [8.998, 1.329, 21.916], [5.535, 5.192, 18.19], [7.32, 9.265, 18.662], [9.136, 5.915, 17.793], [1.977, 2.755, 17.908], [9.05, 1.613, 19.795], [8.887, 6.715, 19.764], [9.0, 7.829, 23.504], [9.002, 6.58, 21.919], [3.752, 6.533, 23.875], [5.5, 2.578, 23.502], [5.498, 1.328, 21.916], [0.25, 1.283, 23.869], [2.006, 1.627, 19.885], [7.248, 8.974, 23.927], [3.588, 7.066, 16.303], [5.498, 6.576, 21.919], [3.956, 7.865, 19.725], [9.0, 2.578, 23.502], [1.999, 7.83, 23.507], [8.944, 0.419, 18.053], [9.192, 8.419, 18.772], [0.251, 5.168, 22.404], [5.501, 9.3, 22.111], [3.751, 5.167, 22.402], [7.251, 1.282, 23.874], [2.106, 8.47, 16.158], [7.251, 5.165, 22.401], [1.999, 6.58, 21.922], [2.001, 2.578, 23.499], [7.252, 10.416, 22.4], [3.75, 3.724, 23.927], [7.175, 3.847, 18.561], [8.182, 7.87, 12.783], [5.777, 5.991, 11.055], [4.278, 9.727, 13.026], [3.814, 3.973, 18.336], [3.428, 10.049, 16.566], [1.917, 0.334, 18.404], [5.47, 2.435, 17.889], [6.133, 7.61, 17.903], [7.685, 6.387, 13.987], [0.264, 9.612, 18.519], [7.016, 9.907, 16.636], [7.136, 2.571, 20.004], [3.712, 1.852, 15.576], [0.319, 4.499, 16.524], [6.655, 7.726, 15.128], [3.777, 2.688, 19.89], [3.819, 3.504, 14.389], [7.062, 3.352, 14.334], [2.561, 8.425, 14.112], [0.097, 3.696, 14.664], [2.269, 5.403, 16.21], [2.0, 4.141, 14.545], [3.494, 9.502, 18.742], [0.711, 6.955, 16.151], [8.628, 10.112, 10.115], [0.345, 4.119, 18.578]]}, "structure_after_r2SCAN": {"cell_angstrom": [10.5, 10.5, 29.0], "elements": "Si O O O O Si Si O O O Si O Si O O Si Si O Si Si O O O O O O O Si O O Si O O O O O O O Si O Si Si O O Si O Si O O O O Si O O O O Si O O O Si O O Si O O Si O O Si Si Si O O O O Hf O O Hf Hf O O O O O Hf O O O O O Hf O O O Hf O O O O O O Hf O O Hf Hf Hf O O O O O Hf O O Hf Hf Hf O O Hf O O Hf O O O O Hf Hf O O Hf O Hf O Hf Hf O Hf Hf O Sc O O Mg Sc O O O O Sc Mg O O O O O O Sc Mg O Sc Mg O Mg O Mg Sc", "tags": "111110100100100011010101010011010011110010011010100100100001111001011011112111211211121112121122212211112122121221111112222221212122112222122222111111111111111111111111111", "positions_angstrom": [[10.247, 5.93, 16.07], [5.467, 8.574, 9.757], [10.24, 9.43, 11.497], [8.617, 9.952, 14.188], [9.556, 5.631, 14.63], [1.683, 9.349, 5.795], [9.091, 7.088, 9.424], [3.358, 4.165, 8.391], [4.925, 0.256, 5.553], [8.262, 8.336, 9.893], [9.61, 0.079, 5.979], [5.833, 0.377, 8.019], [3.004, 1.832, 11.365], [0.012, 7.313, 8.671], [5.95, 8.423, 5.223], [5.747, 9.278, 8.289], [7.907, 2.371, 9.879], [2.798, 3.422, 11.829], [7.364, 8.308, 6.067], [6.46, 4.539, 11.421], [2.105, 6.207, 7.638], [0.348, 4.406, 12.263], [8.967, 1.576, 5.801], [8.022, 4.919, 12.021], [4.511, 8.769, 7.344], [2.288, 8.933, 11.353], [7.072, 8.589, 7.651], [4.584, 9.181, 5.75], [9.26, 3.096, 10.541], [1.555, 1.041, 11.619], [1.116, 0.447, 8.1], [4.025, 1.165, 12.386], [8.209, 4.13, 6.492], [3.106, 8.949, 5.072], [0.832, 7.501, 12.811], [2.669, 6.022, 12.308], [7.629, 1.017, 10.629], [5.883, 10.143, 14.229], [8.014, 2.541, 6.723], [8.266, 6.064, 8.392], [7.204, 9.305, 14.688], [0.682, 6.831, 7.267], [0.907, 7.991, 6.188], [9.063, 3.036, 13.323], [4.874, 7.251, 10.563], [1.533, 2.036, 8.085], [9.322, 3.847, 11.942], [8.243, 2.182, 8.295], [1.615, 5.046, 10.095], [2.145, 10.183, 7.107], [6.48, 2.259, 6.316], [1.192, 10.056, 11.054], [10.131, 0.107, 7.537], [10.202, 5.732, 6.611], [5.772, 3.859, 12.739], [7.892, 6.78, 5.898], [8.597, 5.654, 6.842], [3.987, 2.076, 7.125], [8.492, 9.428, 5.66], [9.818, 6.602, 10.855], [1.86, 4.773, 11.672], [3.752, 6.513, 9.647], [6.726, 3.513, 10.194], [5.31, 1.259, 6.757], [0.48, 10.253, 5.101], [3.427, 1.904, 9.791], [3.064, 2.584, 8.323], [1.171, 10.229, 9.491], [4.336, 7.863, 11.985], [2.675, 5.5, 8.958], [2.51, 7.712, 12.485], [10.009, 7.787, 11.967], [0.46, 0.182, 19.87], [4.145, 5.376, 19.848], [2.323, 9.29, 21.702], [7.677, 5.313, 19.693], [9.217, 0.681, 15.677], [0.886, 9.966, 15.983], [9.322, 9.29, 21.701], [5.646, 0.828, 16.136], [2.207, 1.152, 16.199], [4.073, 8.964, 23.515], [4.01, 0.19, 19.922], [6.929, 5.09, 14.983], [0.644, 2.75, 19.702], [2.319, 1.317, 21.501], [2.578, 6.677, 19.315], [2.07, 8.206, 18.027], [0.551, 5.736, 19.695], [5.822, 4.038, 21.701], [7.472, 7.865, 19.785], [9.323, 4.042, 21.704], [5.85, 6.65, 19.343], [5.701, 10.41, 17.976], [4.072, 1.271, 23.455], [0.571, 6.523, 23.466], [4.074, 10.403, 21.984], [7.485, 1.812, 15.452], [7.572, 6.522, 23.46], [2.323, 4.042, 21.699], [9.343, 3.15, 17.959], [7.6, 0.1, 19.817], [0.359, 1.865, 15.317], [5.726, 1.41, 19.403], [0.575, 3.712, 23.514], [4.377, 4.524, 15.709], [5.822, 7.817, 23.091], [0.571, 10.405, 21.985], [5.673, 6.287, 16.059], [7.571, 3.712, 23.516], [2.508, 5.301, 17.866], [0.571, 8.965, 23.514], [9.32, 1.318, 21.504], [5.814, 5.181, 17.806], [7.629, 9.244, 18.288], [9.321, 5.926, 17.403], [2.281, 2.746, 17.512], [9.361, 1.615, 19.399], [9.185, 6.708, 19.374], [9.322, 7.818, 23.092], [9.323, 6.569, 21.507], [4.074, 6.522, 23.463], [5.822, 2.566, 23.09], [5.82, 1.317, 21.504], [0.572, 1.272, 23.457], [2.33, 1.608, 19.485], [7.57, 8.963, 23.515], [3.82, 7.039, 15.919], [5.82, 6.565, 21.507], [4.265, 7.85, 19.311], [9.322, 2.566, 23.09], [2.321, 7.819, 23.095], [9.235, 0.408, 17.685], [9.502, 8.401, 18.379], [0.573, 5.157, 21.992], [5.823, 9.288, 21.699], [4.073, 5.155, 21.99], [7.573, 1.271, 23.462], [2.356, 8.465, 15.842], [7.573, 5.154, 21.989], [2.321, 6.569, 21.51], [2.322, 2.567, 23.087], [7.574, 10.405, 21.988], [4.072, 3.713, 23.515], [7.495, 3.863, 18.144], [8.595, 7.874, 12.707], [5.907, 6.008, 10.979], [4.348, 9.802, 13.003], [4.124, 3.939, 17.911], [3.699, 10.014, 16.221], [2.197, 0.321, 18.006], [5.77, 2.447, 17.5], [6.407, 7.605, 17.515], [7.935, 6.318, 13.726], [0.551, 9.603, 18.15], [7.379, 9.817, 16.248], [7.45, 2.572, 19.588], [4.009, 1.81, 15.265], [0.582, 4.524, 16.22], [6.832, 7.714, 14.72], [4.09, 2.679, 19.486], [4.023, 3.427, 14.023], [7.272, 3.309, 14.18], [2.889, 8.581, 13.842], [0.304, 3.665, 14.414], [2.539, 5.388, 15.827], [2.202, 4.059, 14.266], [3.805, 9.49, 18.34], [0.954, 6.969, 15.828], [8.329, 9.83, 10.974], [0.683, 4.101, 18.235]]}, "run_times": ["melt and quench of 2 cells with the learned potential PET-MAD, 64 runs (171 atoms): 2,186 to 6,576 s each on 4 vCPUs (AMD EPYC, Intel Xeon).", "r²SCAN relaxation, 127 runs (171 atoms): 106 to 808 s each on 16 vCPUs (AMD EPYC, Intel Xeon).", "HSE06 single point, 4 runs (171 atoms): 643 to 748 s each on 16 vCPUs (AMD EPYC)."]}